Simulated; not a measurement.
{"formula": "Sr2RhCu", "space_group": "R3m", "property": "one free layer's structure and bands, and the energy to peel it off the crystal", "method": {"name": "r²SCAN+rVV10", "program": "dft", "known_error": "In our tests its exfoliation energies lay within the wide scatter of measurements for three crystals and 35% under the one measurement for a fourth, and of gapless layers only graphene has been compared, whose work function it put 0.3 eV too low."}, "notes": ["Those differ slightly, which adds to the error of any difference between the runs, and can by itself fail a check.", "Energies are for each Å² that the layer has in the crystal.", "The layer's values leave out spin–orbit coupling.", "The layer was relaxed with about 14 Å of vacuum between its images, keeping its symmetry, and wasn't tested for distortions or unstable vibrations. Its cell is converged to about 0.3% by its stress, with any steps made between relaxations in fixed cells.", "The space group and the ground state are the bulk crystal's, as are the sizes of the errors in the later notes, though their warnings about the method hold for the layer too."], "caution": "Some of these results are doubtful; see the notes after them.", "structure": {"free_layer": {"layer_group_in_its_standard_setting": "p-6m2", "cell": {"a": 4.307, "b": 4.307, "gamma": 120.0}, "columns": ["element", "x", "y", "height_Å"], "atoms": [["Sr", 0.0, 0.0, -1.887], ["Sr", 0.0, 0.0, 1.887], ["Rh", 0.3333, 0.6667, 0.0], ["Cu", 0.6667, 0.3333, 0.0]], "relaxed_in": "r²SCAN+rVV10"}, "bulk_crystal": {"cell": {"a": 4.242, "c": 23.532}, "sites": [["Sr", "3a", 0, 0, 0], ["Sr", "3a", 0, 0, 0.1675], ["Rh", "3a", 0, 0, 0.4169], ["Cu", "3a", 0, 0, 0.7506]], "relaxed_in": "r²SCAN+rVV10", "starting_structure": "a calculated one from the Open Quantum Materials Database"}}, "values": {"exfoliation_energy_meV_per_Å2": 45.0, "exfoliation_energy_meV_per_atom": 175, "layer_band_gap_eV": 0.0, "layer_states_at_fermi_level_per_eV_per_atom": 0.94, "layer_work_function_eV": 2.82, "layer_magnetic_order": "none", "layer_thickness_between_outermost_nuclei_Å": 3.77, "layer_strain_when_freed_percent": 1.5, "layer_spacing_in_the_crystal_Å": 7.84, "shortest_contact_between_layers_Å": 4.61}, "ground_state": {"method": "r²SCAN+rVV10", "program": "dft", "energy_above_hull_meV_per_atom": 0, "magnetic_order": "none"}, "notes_on_the_results": {"notes": ["The shortest contact between the crystal's layers is Sr–Sr, which may be partly a chemical bond, unlike those in the van der Waals crystals of our tests."]}, "run_times": {"this_property": ["r²SCAN+rVV10 single point (4 atoms, 1,521 k-points): 59 s on 4 vCPUs (AMD EPYC).", "r²SCAN+rVV10 single point (4 atoms, 1,521 k-points): 33 s on 16 vCPUs (AMD EPYC).", "r²SCAN+rVV10 single point, 4 runs (4 atoms, 169 k-points, cell with vacuum): from 21 s to 93 s (spin-polarised) on 4 vCPUs (AMD EPYC), summing to 3.5 min.", "r²SCAN+rVV10 relaxation in a fixed cell, 2 runs (4 atoms, 169 k-points, spin-polarised, cell with vacuum, 4 steps): 73 to 80 s each on 16 vCPUs (AMD EPYC).", "r²SCAN+rVV10 relaxation in a fixed cell, 2 runs (4 atoms, 169 k-points, cell with vacuum): 56 s (3 steps) and 60 s (4 steps) on 4 vCPUs (AMD EPYC).", "r²SCAN+rVV10 single point with band energies (4 atoms, 169 k-points, bands at 90 k-points, cell with vacuum): 33 s on 4 vCPUs (AMD EPYC).", "Together these used 78 vCPU-minutes."]}}